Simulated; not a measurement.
{"material": "amorphous Hf₂Si₂O₅N₂", "defect": "Al in place of Hf", "method": "These results are calculated by density functional theory, in the hybrid HSE06 unless a key names another functional. The film is modelled by 6 periodic cells, with no surface, which were chosen from 12 for a low energy, a wide gap and few dangling bonds. First the learned potential PET-MAD-S 1.6 quenched them from the melt at about 70 K/ps, with springs to keep hot anions from pairing. r²SCAN then aged each by keeping whichever of over 100 local disturbances lowered it, and r²SCAN+rVV10 relaxed it to zero stress. Plain r²SCAN then relaxed its atoms once more. Each site is a random Hf atom of a cell. The film only relaxes about the defect, and isn't melted or annealed with it, so an impurity that was there during growth may be bonded otherwise. Our plane-wave PAW DFT code relaxed each charge at fixed volume and spin, first in r²SCAN (500 eV) from distorted starts and from the neighbouring charges' structures, and then in HSE06 (450 eV) from the best of those, at Γ. Spin–orbit coupling and zero-point motion are left out. Charged cells have Kumagai and Oba's correction, and vertical levels that of Gake et al., both in our own code, with the film's dielectric constants from perturbation theory in r²SCAN, at Γ in one to three of its cells.", "known_error": "In our tests, mostly on vacancies, H and main-group guests in oxides and nitrides, a site's thermodynamic level in HSE06 moved by 0.05 eV in VASP at the same structures (root mean square), by 0.2 in a cell four times as large, and by 0.2 with 60% more starts, which moved a mean of six sites by 0.1. Most hardly moved, and a few by 1 eV or more. Those starts moved HSE06's vertical levels by 0.4 eV, and formation energies in both HSE06 and r²SCAN by 0.2, apart from two sites in Si₃N₄. Where we compared them, HSE06's gaps of such cells lay from about 1.5 eV under measured ones (SiO₂ and AlN) to about 1 over (Nb₂O₅), so whether a level near an edge is in a real film's gap isn't settled.", "check_against_measurements": "We found no measured level of an identified defect in an amorphous nitride. In HSE06, eleven vertical levels in amorphous oxides were 0.9 eV from measured absorption, photoemission and detrapping energies (root mean square), which misses our bar of 0.6, though an absorption also has the attraction that these leave out. The error in a change was 1.2 eV, against 2.1 for predicting none. HSE06's thermodynamic levels in two silicate glasses failed against redox potentials in melts: under 80% of pairs were in order, and changes were worse than predicting none. A melt compensates each charge and these cells don't, and the errors follow the defect's charge, by about 1 eV for each unit.", "definitions": "A level is the Fermi level at which two relaxed charges are equal in energy, whatever barrier lies between them. A vertical level keeps the atoms of its first charge, and has no attraction between electron and hole. Each method's edges are its own highest filled and lowest empty levels of the same cell with nothing added. They can be tail states, and they and the film's own traps can lie on the miscoordinated atoms that a fast quench leaves. U is the level at which a charge gains an electron less that at which it loses one. It is given only at sites where every carrier is on or beside the defect, and the spin on the Al changes in both steps with no bond between anions made or broken, so its mean needn't be the difference of the mean levels. A carrier counts as spread if under about half of it lies in a sphere of 15 atoms' volume. So small a cell can't hold a shallow, hydrogen-like state. A state with no unpaired electron is spin-restricted. Each method has its own state of each charge, which is the lowest that it found, except that one with a spread carrier has to be 0.7 eV lower to count, and one with a carrier trapped elsewhere 0.5 eV. Charges that weren't tried can be lower, as the film itself can trap further carriers. A bond is any contact within 0.45 Å of the covalent radii's sum that no third atom bridges at over 80°. Formation energies have the Fermi level at the method's own valence edge, and exchange atoms with fcc Al and hcp Hf. They leave out what the glass itself gained, where undoing the defect shows a gain. If the Al held all the change, its formal valence would be the charge plus 4. An atom's spin or share is that in its Voronoi cell.", "charges_tried": ["0", "−1"], "site": "1 of 6", "place_angstrom": [10.67, 5.39, 9.51], "bonds_of_the_Hf_that_was_there_in_r2scan": "O at 2.09, N at 2.16, N at 2.21, O at 2.23, O at 2.32, O at 2.34, N at 2.46, O at 2.57 Å", "the_host_cells_atoms_by_number_of_bonds_in_r2scan": {"Hf": {"5": 2, "6": 12, "7": 4, "8": 2}, "N": {"3": 13, "4": 7}, "O": {"2": 14, "3": 32, "4": 4}, "Si": {"4": 19, "5": 1}}, "structure_before_relaxing_made_from_the_r2scan_host": {"lattice_angstrom": [[10.863, -0.011, -0.057], [-0.015, 11.334, -0.1], [-0.055, -0.101, 10.907]], "positions_angstrom": {"Hf1": [5.56, 5.99, 1.09], "Hf2": [10.49, 3.2, 0.88], "Hf3": [9.52, 10.22, 4.13], "Hf4": [1.74, 9.05, 3.22], "Hf5": [0.62, 1.36, 3.34], "Hf6": [0.44, 8.53, 8.6], "Hf7": [5.23, 2.88, 7.37], "Hf8": [8.93, 10.75, 7.78], "Hf9": [5.59, 2.89, 0.11], "Hf10": [8.07, 7.49, 9.51], "Hf11": [2.62, 6.98, -0.05], "Hf12": [9.38, 11.02, 0.49], "Hf13": [0.85, 6.94, 5.87], "Hf14": [4.26, 0.03, 8.98], "Hf15": [6.47, 11.1, 5.69], "Hf16": [3.27, 2.99, 2.27], "Hf17": [4.59, 8.29, 8.82], "Hf18": [2.56, 3.46, 9.36], "Hf19": [7.2, 9.18, 2.26], "N20": [7.0, 2.75, 9.11], "N21": [5.1, 4.14, 2.03], "N22": [2.23, 5.58, 9.17], "N23": [4.67, 9.85, 10.13], "N24": [9.68, 6.85, 2.06], "N25": [2.04, 5.26, 6.29], "N26": [10.22, 7.36, 10.27], "N27": [6.91, 11.38, 7.78], "N28": [9.02, 3.53, 5.25], "N29": [5.99, 0.71, 10.44], "N30": [1.25, 2.93, 7.61], "N31": [9.37, 4.76, 0.18], "N32": [6.93, 4.03, 6.92], "N33": [4.03, 9.88, 7.51], "N34": [10.29, 5.86, 4.64], "N35": [5.71, 10.43, 1.79], "N36": [9.92, 0.91, 4.51], "N37": [3.99, 7.01, 7.16], "N38": [10.77, 8.49, 4.27], "N39": [1.44, 8.73, 6.78], "O40": [5.97, 8.06, 5.44], "O41": [4.52, 6.98, 10.51], "O42": [7.49, 5.12, 2.25], "O43": [2.63, 1.54, 3.88], "O44": [8.59, 0.45, 9.8], "O45": [7.48, 9.78, 0.13], "O46": [3.98, 4.35, 7.9], "O47": [4.36, 6.35, 4.48], "O48": [6.58, 3.48, 4.19], "O49": [6.21, 7.43, 2.85], "O50": [7.31, 10.29, 3.91], "O51": [8.21, 5.63, 8.79], "O52": [10.8, 1.52, 9.41], "O53": [7.52, 6.92, 0.5], "O54": [7.28, 5.79, 4.95], "O55": [7.12, 2.6, 1.53], "O56": [4.32, 2.18, 9.01], "O57": [5.87, 4.69, 10.51], "O58": [2.36, 0.46, 9.53], "O59": [0.76, 3.68, 10.27], "O60": [2.21, 8.35, 9.6], "O61": [2.5, 11.21, 5.72], "O62": [3.27, 2.7, 5.91], "O63": [0.99, 5.91, 0.66], "O64": [4.84, 1.06, 6.47], "O65": [6.5, 8.06, 8.6], "O66": [8.31, 7.91, 4.08], "O67": [3.19, 10.23, 2.58], "O68": [10.83, 6.69, 7.71], "O69": [9.93, 1.3, 1.49], "O70": [3.46, 3.32, 0.24], "O71": [1.38, 2.49, 1.76], "O72": [0.21, 10.65, 8.16], "O73": [9.12, 9.87, 2.11], "O74": [4.37, 1.33, 1.89], "O75": [9.16, 8.94, 8.51], "O76": [7.44, 1.4, 5.53], "O77": [3.6, 6.52, 1.88], "O78": [3.47, 8.83, 5.09], "O79": [0.75, 3.29, 4.92], "O80": [4.76, 11.59, 4.2], "O81": [8.56, 10.22, 5.97], "O82": [10.22, 3.71, 2.81], "O83": [2.68, 4.52, 3.42], "O84": [9.56, 3.7, 8.35], "O85": [0.22, 10.55, 10.66], "O86": [1.2, 8.28, 1.44], "O87": [1.98, 7.05, 3.89], "O88": [0.59, 10.74, 3.11], "O89": [9.6, 1.49, 7.09], "Si90": [9.81, 7.2, 3.74], "Si91": [3.15, 6.04, 3.4], "Si92": [1.84, 3.57, 6.14], "Si93": [4.4, 7.53, 5.61], "Si94": [0.8, 0.15, 9.53], "Si95": [2.78, 9.71, 6.39], "Si96": [9.0, 1.84, 5.51], "Si97": [4.45, 11.24, 2.57], "Si98": [10.89, 7.21, 0.93], "Si99": [6.84, 7.2, 4.36], "Si100": [6.62, 3.7, 2.58], "Si101": [10.59, 2.44, 8.05], "Si102": [8.58, 5.79, 1.21], "Si103": [3.05, 5.69, 7.61], "Si104": [5.96, 10.59, 0.13], "Si105": [7.14, 1.05, 9.25], "Si106": [7.87, 4.06, 8.36], "Si107": [10.3, 4.21, 4.35], "Si108": [3.53, 1.07, 5.26], "Si109": [7.45, 4.24, 5.35], "Al110": [10.67, 5.39, 9.51]}}, "gap_in_hse06_ev": 4.63, "gap_in_r2scan_ev": 3.72, "levels": [{"charges": "0/−1", "above_valence_edge_in_hse06_ev": 0.64, "below_conduction_edge_in_hse06_ev": 4.0, "above_valence_edge_in_r2scan_ev": 0.19, "notes_on_hse06": ["Here the spin changes on the atoms beside the Al, and hardly on the Al itself."]}], "vertical_levels": [{"from_charge": "0", "to_charge": "−1", "above_valence_edge_in_hse06_ev": 1.88, "below_conduction_edge_in_hse06_ev": 2.76}], "states_in_hse06": [{"charge": "0", "unpaired_electrons": 1, "carriers": "on or beside the defect", "lowest_of_the_charges_tried_at_fermi_levels": "below 0.64 eV", "formation_energy_in_r2scan_ev": 4.29, "bonds_of_the_added_Al": "O at 1.77, O at 1.84, N at 1.95, N at 2.04, N at 2.08 Å", "atoms_with_most_spin": [{"atom": "N31", "spin": 0.83, "from_the_added_atom_angstrom": 2.1, "bonds": "Si at 1.71, Al at 2.08, Hf at 2.20 Å"}], "other_minima": [{"uncorrected_energy_over_this_in_hse06_ev": -0.42, "unpaired_electrons": 1, "carriers": "some trapped elsewhere in the film"}], "unpaired_electrons_tried_in_either_method": [1], "starts": {"HSE06": 4, "r²SCAN": 11}, "largest_force_ev_per_angstrom": 0.014, "relaxed_positions_of_atoms_that_moved_over_0.15_angstrom": {"Hf1": [5.64, 6.02, 0.95], "Hf2": [10.51, 2.96, 0.88], "Hf6": [0.52, 8.69, 8.76], "Hf10": [8.54, 7.27, 9.12], "Hf11": [2.76, 7.18, -0.07], "Hf12": [9.41, 10.8, 0.32], "Hf13": [0.59, 7.07, 6.03], "Hf14": [4.39, 0.01, 8.86], "Hf17": [5.03, 8.27, 8.68], "N20": [6.86, 2.73, 9.01], "N23": [4.82, 9.81, 10.0], "N25": [1.88, 5.37, 6.39], "N26": [10.52, 7.2, 10.21], "N31": [9.61, 4.86, 0.26], "N32": [6.87, 3.95, 6.78], "N33": [4.34, 9.83, 7.33], "N39": [1.59, 8.64, 6.91], "O41": [4.63, 7.07, 10.39], "O42": [7.51, 5.19, 2.08], "O44": [8.58, 0.59, 9.84], "O45": [7.45, 9.97, 0.28], "O48": [6.72, 3.4, 3.99], "O51": [7.98, 5.46, 8.73], "O53": [7.67, 6.92, 0.23], "O54": [7.25, 5.72, 4.81], "O55": [7.22, 2.7, 1.31], "O57": [5.75, 4.72, 10.37], "O58": [2.45, 0.4, 9.34], "O60": [2.28, 8.53, 9.66], "O63": [1.21, 6.0, 0.88], "O65": [6.93, 8.12, 8.43], "O68": [10.2, 7.3, 7.58], "O69": [10.0, 1.1, 1.42], "O75": [9.27, 9.33, 9.21], "O77": [3.74, 6.57, 1.81], "O81": [8.58, 10.12, 6.08], "O84": [9.43, 3.55, 8.38], "O85": [0.39, 10.53, 10.56], "O86": [1.23, 8.43, 1.46], "O87": [1.97, 7.05, 3.73], "O88": [0.56, 10.68, 3.26], "Si95": [2.91, 9.64, 6.43], "Si98": [11.03, 7.27, 0.96], "Si100": [6.69, 3.72, 2.42], "Si102": [8.62, 5.95, 1.13], "Si106": [7.81, 3.94, 8.24], "Al110": [11.24, 5.39, 10.14]}}, {"charge": "−1", "unpaired_electrons": 0, "lowest_of_the_charges_tried_at_fermi_levels": "above 0.64 eV", "formation_energy_in_r2scan_ev": 4.48, "correction_included_in_hse06_ev": 0.42, "bonds_of_the_added_Al": "O at 1.77, O at 1.85, N at 1.93, N at 1.95, N at 2.23 Å", "other_minima": [{"uncorrected_energy_over_this_in_hse06_ev": 0.11, "unpaired_electrons": 0}], "unpaired_electrons_tried_in_either_method": [0], "starts": {"HSE06": 3, "r²SCAN": 9}, "largest_force_ev_per_angstrom": 0.014, "relaxed_positions_of_atoms_that_moved_over_0.15_angstrom": {"Hf1": [5.67, 6.0, 0.95], "Hf2": [10.47, 3.02, 0.87], "Hf6": [0.51, 8.65, 8.76], "Hf10": [8.52, 7.23, 9.18], "Hf11": [2.76, 7.13, -0.09], "Hf12": [9.42, 10.83, 0.35], "Hf13": [0.59, 7.06, 6.03], "Hf14": [4.39, 0.0, 8.87], "Hf17": [5.03, 8.26, 8.69], "N20": [6.87, 2.73, 9.01], "N23": [4.82, 9.81, 10.01], "N25": [1.9, 5.37, 6.39], "N26": [10.51, 7.18, 10.23], "N31": [9.6, 4.77, 0.22], "N32": [6.85, 3.91, 6.77], "N33": [4.35, 9.82, 7.33], "N39": [1.6, 8.63, 6.91], "O41": [4.65, 7.06, 10.39], "O42": [7.54, 5.15, 2.08], "O45": [7.46, 9.96, 0.29], "O48": [6.72, 3.38, 3.99], "O51": [7.94, 5.48, 8.62], "O53": [7.69, 6.86, 0.23], "O54": [7.25, 5.7, 4.81], "O55": [7.21, 2.66, 1.32], "O57": [5.75, 4.7, 10.35], "O58": [2.45, 0.37, 9.34], "O60": [2.27, 8.51, 9.67], "O63": [1.23, 6.02, 0.9], "O65": [6.93, 8.13, 8.47], "O68": [10.24, 7.27, 7.58], "O69": [9.97, 1.12, 1.43], "O75": [9.28, 9.29, 9.19], "O77": [3.76, 6.56, 1.8], "O81": [8.58, 10.1, 6.08], "O82": [10.21, 3.5, 2.83], "O84": [9.43, 3.56, 8.31], "O85": [0.37, 10.54, 10.57], "O86": [1.2, 8.46, 1.47], "O87": [1.99, 7.06, 3.71], "O88": [0.56, 10.7, 3.26], "Si95": [2.92, 9.62, 6.43], "Si98": [11.02, 7.28, 0.98], "Si100": [6.7, 3.71, 2.41], "Si102": [8.69, 5.84, 1.1], "Si106": [7.81, 3.94, 8.22], "Al110": [11.13, 5.33, 10.25]}}]}